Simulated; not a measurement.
{"molecule": "BFCl", "what": "The cross section and rate for the ionisation of chlorofluoroboron by electrons, with its polarisability, in the gas", "formula": "BClF", "about": "Each species is calculated as one molecule in vacuum, in its lowest form found. Molecules are chosen to fill series, and some have never been made.", "series": ["The ions of MFCl, in the gas", "The ions of BClX, in the gas", "The ions of BFX, in the gas", "The ions of BFₙCl, in the gas", "The ions of BF₂₋ₙClₙ, in the gas", "The ions of BFClₙ, in the gas"], "method": {"structure": "The lowest form found of the neutral, a doublet, from starts that the learned potential OrbMol-v2 proposed. It was relaxed in ωB97X-D3(BJ), in PySCF.", "cross_section": "The binary-encounter-Bethe (BEB) model of Kim and Rudd (Phys. Rev. A 50, 3954), a formula with no fitted constant, on the binding and kinetic energies of Hartree–Fock orbitals from PySCF 2.15.1. Those are in def2-TZVP. The level with the largest share (97%) of the orbital that ωB97X-D3(BJ)'s ion lacks is moved to ωB97M-V's vertical ionisation energy, as is any that lies above that, and the others keep Hartree–Fock's energies, which are often too deep. The rates depend strongly on those levels, so they're rougher than the peak. It's the total over all the ions that a collision gives, but leaves out excitation followed by autoionisation. Orbitals of like energies are listed together. Atoms beyond Ne have that basis uncontracted, and SBKJC core potentials, after Huo and Kim (Chem. Phys. Lett. 319, 576). Ionisation from those cores is left out.", "on_G₀W₀'s_levels": "The same sum, on ωB97X-D3(BJ)'s orbitals in that basis, with their binding energies from PySCF's G₀W₀ (density-fitted, by analytic continuation), and with no level moved. Each estimates a band of the photoelectron spectrum, without spin–orbit coupling, though beyond about 20 eV a real band often breaks up into satellites. Levels that DFT puts deeper than 40 eV only keep DFT's energies, and are marked so. A level's make-up is Löwdin's, in the free atoms' orbitals. Each spin has levels of its own, which only roughly stand for the ion's multiplets.", "dipole_and_polarisability": "ωB97M-V without its VV10 term, in PySCF, with all electrons in x2c-TZVPPall and diffuse functions. The polarisability is the electronic part alone, from the dipole in small static fields."}, "checks_against_measurements": ["On 13 measured peak cross sections of main-group molecules (etchants, CO2 and halides of Si, Ga, Ge and Sn), BEB on Hartree–Fock's levels is off by a mean of 1.54 Å² (20.6%), and it misses the limits that were set beforehand (20% in values, 50% in their differences, and 85% of those with the right sign). Its mean signed error is -9.8%, and its largest is 3.71 Å². Its differences between related molecules are 38% off, and 10 of the 11 that are clearly not zero have the right sign. On those 13, BEB on G₀W₀'s levels is off by 22.7%, and misses the limits too. On 7 more (alcohols, oxides of nitrogen and C2H2), which are too few to judge, the two are off by 12.5% and 20.6%, or 16.1% and 19.5% with a rough value for SiMe4.", "The rates, and the cross sections away from the peak, aren't checked.", "On 240 measured photoelectron bands up to 20 eV, of 50 small closed-shell molecules with no metal (matched in order), G₀W₀ is off by a mean of 0.24 eV (1.6%) and at most 1.0 eV, which passes the limit of 3% that was set beforehand. On 58 measured first bands of closed shells, many with heavy atoms, G₀W₀ is off by a mean of 0.15 eV (1.3%) and at most 0.5 eV, which passes the limit of 3% that was set beforehand. Radicals' aren't checked.", "On 16 measured polarisabilities (of hydrides, halides, three metallocenes and OsO4), ωB97M-V is off by a mean of 0.31 Å³ (3.6%), which passes the limit of 6% that was set beforehand, as do its trends. It had no case like this one, so this counts as unchecked."], "vertical_ionisation_energy_eV": {"ωB97M-V": 9.33, "PBE0-D3(BJ)": 9.61, "r²SCAN-D4": 9.62, "B2GP-PLYP-D3(BJ)": 9.49, "CCSD(T)": 9.47}, "Hartree–Fock_orbitals_[binding_eV,kinetic_eV,electrons]": [[10.6, 32.5, 1, "moved to the ionisation energy"], [13.6, 24.5, 3], [13.8, 27.7, 1], [16.4, 33.3, 1], [17.4, 31.6, 1], [19.4, 78.3, 3], [20.0, 76.9, 1], [22.2, 79.2, 2], [30.9, 16.2, 2], [45.0, 103.3, 2], [210.6, 296.9, 2], [716.7, 1013.3, 2]], "BEB_cross_section_Å²": {"10 eV": 0.0508, "12 eV": 0.21, "15 eV": 0.614, "20 eV": 1.66, "30 eV": 3.44, "50 eV": 5.05, "70 eV": 5.49, "100 eV": 5.47, "200 eV": 4.49, "500 eV": 2.72, "1000 eV": 1.67}, "its_peak": {"eV": 82, "Å²": 5.54}, "BEB_rate_coefficient_for_Maxwellian_electrons_m³_per_s": {"kT = 2 eV": {"value": 1.2e-16, "with_the_methods'_highest_and_lowest_ionisation_energies": [1e-16, 1.2e-16]}, "kT = 3 eV": {"value": 9.2e-16, "with_the_methods'_highest_and_lowest_ionisation_energies": [8.5e-16, 9.2e-16]}, "kT = 5 eV": {"value": 6.2e-15, "with_the_methods'_highest_and_lowest_ionisation_energies": [5.9e-15, 6.2e-15]}, "kT = 10 eV": {"value": 3.4e-14, "with_the_methods'_highest_and_lowest_ionisation_energies": [3.4e-14, 3.4e-14]}}, "on_G₀W₀'s_levels": {"G₀W₀_levels_[binding_eV,kinetic_eV,electrons,make-up]": [[9.7, 34.4, 1, "35% B 2s, 31% B 2p"], [13.1, 26.9, 2, "90% Cl 3p"], [13.2, 29.8, 1, "85% Cl 3p"], [13.3, 26.4, 1, "88% Cl 3p"], [15.8, 42.4, 1, "56% Cl 3p, 25% F 2p"], [16.4, 39.4, 1, "53% Cl 3p, 20% F 2p"], [17.5, 67.5, 1, "71% F 2p"], [17.5, 77.4, 2, "86% F 2p"], [17.9, 68.6, 1, "72% F 2p"], [20.2, 79.4, 2, "78% F 2p"], [26.5, 16.5, 2, "77% Cl 3s"], [39.0, 103.9, 2, "82% F 2s"], [189.9, 296.4, 2, "100% B 1s", "DFT's"], [675.2, 1012.8, 2, "100% F 1s", "DFT's"]], "BEB_cross_section_Å²": {"10 eV": 0.0227, "12 eV": 0.164, "15 eV": 0.626, "20 eV": 1.79, "30 eV": 3.73, "50 eV": 5.47, "70 eV": 5.94, "100 eV": 5.91, "200 eV": 4.84, "500 eV": 2.93, "1000 eV": 1.8}, "its_peak": {"eV": 81, "Å²": 5.99}, "BEB_rate_coefficient_for_Maxwellian_electrons_m³_per_s": {"kT = 2 eV": 1e-16, "kT = 3 eV": 9.1e-16, "kT = 5 eV": 6.5e-15, "kT = 10 eV": 3.7e-14}, "agreement": "Its first level, at 9.66 eV, is 3% above ωB97M-V's vertical ionisation energy. Its peak is 8% above that on Hartree–Fock's levels, and its rate at kT = 3 eV is 1% below theirs."}, "in_ωB97M-V": {"dipole_moment_D": 0.17, "mean_polarisability_Å³": 4.78}, "atoms_in_ωB97X-D3(BJ)_Å": "B 0.000 0.000 0.000; F 0.581 0.321 -1.126; Cl 0.736 -1.073 1.157", "run_times": ["ωB97X-D3(BJ) relaxations of a neutral species, with its vibrations, and its single points in four functionals and with spin–orbit coupling, and its ions at that structure, its Hartree–Fock orbitals and its dipole in small fields, in PySCF (3 atoms): 103 s on 4 vCPUs (AMD EPYC).", "ωB97X-D3(BJ) single points of a neutral and its cation, with the neutral's Hartree–Fock orbitals and G0W0 levels, in PySCF (3 atoms): 17 s on 4 vCPUs (AMD EPYC)."]}